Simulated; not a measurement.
{"formula": "Sc4Ti2C3S3", "space_group": "C2/c", "property": "plasma frequency and Fermi velocity", "method": {"name": "r²SCAN", "program": "The DFT code and BoltzTraP2 26.3.1", "known_error": "In our tests on 28 metals, its plasma frequencies missed the measured ones by 13% in the median and were mostly too high, most of all in the magnets Fe and FeSn, at 1.7 and 2.6 times the measured."}, "notes": ["BoltzTraP2 interpolated the bands from 1392 irreducible k-points. The sums over the Fermi surface are at 300 K, without spin–orbit coupling. The plasma frequency is Drude's, unscreened. All electrons are taken to have one mean free path λ, which isn't calculated. Correlations that make electrons heavier are left out."], "structure": {"cell": {"a": 10.062, "b": 5.816, "c": 12.18, "beta": 105.95}, "sites": [["Sc", "8f", 0.119, 0.0803, 0.1059], ["Sc", "8f", 0.213, 0.0849, 0.394], ["Ti", "8f", 0.0539, 0.4156, 0.9068], ["C", "4c", 0.25, 0.25, 0], ["C", "8f", 0.0771, 0.2685, 0.5], ["S", "4e", 0, 0.903, 0.25], ["S", "8f", 0.1602, 0.4231, 0.2501]], "relaxed_in": "r²SCAN", "starting_structure": "a calculated one from the Open Quantum Materials Database"}, "values": {"plasma_frequency_eV": 3.16, "rms_fermi_velocity_1e5_m_per_s": 4.08, "resistivity_times_mean_free_path_1e-16_ohm_m2": 20.8, "lowest_plasma_frequency_eV": 0.61, "highest_plasma_frequency_eV": 3.91, "resistivity_times_mean_free_path_along_best_axis_1e-16_ohm_m2": 13.7, "resistivity_times_mean_free_path_along_worst_axis_1e-16_ohm_m2": 432}, "ground_state": {"method": "r²SCAN", "program": "dft", "energy_above_hull_meV_per_atom": 92, "magnetic_order": "none"}, "notes_on_the_results": {"notes": ["The plasma frequency is 3.91 eV along a, 3.79 along b and 0.61 normal to the ab plane, with a root mean square of 3.16. On their own k-mesh, these sums have 0.33 states per eV and atom at the Fermi level.", "The resistivity times λ is 13.7 × 10⁻¹⁶ Ω m² along a, 14.5 along b and 432 normal to the ab plane, with a harmonic mean of 20.8."]}, "run_times": {"this_property": ["r²SCAN single point with band energies, 8 runs (24 atoms, 144 k-points): from 27 s (bands at 72 k-points) to 81 s (bands at 320 k-points) on 16 vCPUs (Intel Xeon), summing to 8.2 min.", "BoltzTraP2, band interpolation and Boltzmann transport, 4 runs (24 atoms, 6 bands): from 4 s (72 irreducible k-points) to 12 s (1,392 irreducible k-points) on 4 vCPUs (Intel Xeon), summing to 25 s.", "Together these used 2.2 vCPU-hours."]}}